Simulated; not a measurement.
{"formula": "Al2SnO(BO3)2", "space_group": "R32", "property": "relaxed structure and formation energy", "method": {"name": "r²SCAN", "program": "dft", "known_error": "On oxides and halides in our tests, it missed measured formation enthalpies by 0.07 eV per atom and volumes by 1% on average. Its competing phases and elements may have used one too. Put on one zero, their energies agreed within 0.13 meV per atom in nine of ten, but about one magnetic run in fifty ended in another state."}, "notes": ["A learned potential took the relaxation's first steps, and DFT finished it. No distortion of lower symmetry was looked for, except any that an order of spins or orbitals brings, so the crystal may be unstable against one.", "The values with spin–orbit coupling rest on a further run, with no atom moved. All the others leave it out.", "The hull is built from a list of measured and predicted phases of these elements, in the same method. Most of those were relaxed by a learned potential and then loosely by DFT, which in a few left the potential's cell as it was.", "A label such as O1 counts that element's sites, in the structure's order.", "Our list of phases has no other structure of this formula, so none was compared.", "The gap in r²SCAN is typically 20 to 30% too narrow, by our tests."], "values": {"formation_energy_eV_per_atom": -2.597, "energy_above_hull_meV_per_atom": 118, "cohesive_energy_eV_per_atom": 6.16, "band_gap_eV": 4.26, "gap_is_direct": false, "least_direct_gap_eV": 4.4, "density_g_per_cm3": 3.05, "volume_Å3_per_atom": 13.88, "magnetic_order": "none", "formation_energy_with_spin_orbit_eV_per_atom": -2.594, "band_gap_with_spin_orbit_eV": 4.2, "least_direct_gap_with_spin_orbit_eV": 4.34, "dimensions_of_bonding": 3, "is_polar": false, "nearest_neighbours_Å": {"B–O": 1.37, "Al–O": 1.68, "Sn–O": 2.54}, "neighbours": {"Al": "4 O (1 at 1.68 and 3 at 1.78 Å) [AlO₄ tetrahedron, angles 104 to 115°]", "Sn": "6 O at 2.54 Å [SnO₆ trigonal prism]", "B": "3 O at 1.37 Å", "O1": "2 Al at 1.68 Å (180° apart)", "O2": "1 B at 1.37 Å, 1 Al at 1.78 Å (B–O–Al 134°) and 1 Sn at 2.54 Å"}, "shortest_distances_of_other_pairs_Å": {"Al–Al": 3.36, "Al–Sn": 3.67}, "lowest_mixture_of_other_formulas": [{"formula": "AlSnO(BO3)", "space_group": "Pnma", "share_of_atoms": 0.583, "formation_energy_eV_per_atom": -2.542, "structure_is_by_analogy": true}, {"formula": "Al4B6O15", "space_group": "R3", "share_of_atoms": 0.26, "formation_energy_eV_per_atom": -2.88, "structure_is_from": "the Materials Project"}, {"formula": "Al8O5(BO4)(BO3)3", "space_group": "C2/m", "share_of_atoms": 0.156, "formation_energy_eV_per_atom": -3.087}], "energy_above_that_mixture_meV_per_atom": 118}, "structure": {"cell": {"a": 4.888, "c": 24.153}, "sites": [["Al", "6c", 0, 0, 0.4305], ["Sn", "3a", 0, 0, 0], ["B", "6c", 0, 0, 0.2648], ["O", "3b", 0, 0, 0.5], ["O", "18f", 0.0306, 0.6147, 0.9335]], "relaxed_in": "r²SCAN", "before_relaxation": {"source": "a calculated one from the Open Quantum Materials Database", "space_group": "R32", "cell": {"a": 4.881, "c": 23.879}, "sites": [["Al", "6c", 0, 0, 0.4299], ["Sn", "3a", 0, 0, 0], ["B", "6c", 0, 0, 0.265], ["O", "3b", 0, 0, 0.5], ["O", "18f", 0.0316, 0.6198, 0.9339]]}}, "notes_on_the_results": {"notes": ["Through its 4 O, Al shares corners with 1 Al (Al–O–Al 180°), 3 Sn and 3 B. Through its 6 O, Sn shares corners with 6 Al and 6 B. Through its 3 O, B shares corners with 3 Al and 3 Sn.", "The formation energy is relative to fcc Al, grey Sn, α-rhombohedral B and O₂ molecules.", "No moments survive from a start with parallel spins.", "The band gap is indirect, from a point near k = (0.21, 0.21, 1.5) to the zone-boundary point k = (0.5, 0, 0.5). The least direct gap lies at the zone-boundary point k = (0.5, 0, 0.5). Here k is in the reciprocal axes of the conventional cell."]}, "run_times": {"relaxation_and_ground_state": ["The learned potential PET-MAD, first guess at the structure, which DFT may not use (12 atoms): 9 s on 4 vCPUs (AMD EPYC).", "r²SCAN single point, 2 runs (12 atoms): 8 s (32 k-points) and 10 s (64 k-points, spin-polarised) on 4 vCPUs (AMD EPYC).", "r²SCAN relaxation (12 atoms, 64 k-points, 6 steps): 14 s on 4 vCPUs (AMD EPYC).", "r²SCAN relaxation (12 atoms, 256 k-points, 2 steps): 9 s on 16 vCPUs (AMD EPYC).", "r²SCAN single point with band energies, 2 runs (12 atoms, 64 k-points): 11 s (bands at 30 k-points) and 14 s (bands at 57 k-points) on 4 vCPUs (AMD EPYC).", "r²SCAN+SOC single point with band energies (12 atoms, 32 k-points, bands at 11 k-points): 19 s on 4 vCPUs (AMD EPYC).", "Together these used 8.1 vCPU-minutes."]}}